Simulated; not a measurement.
{"formula": "Hf6TiSb2", "space_group": "P-62m", "property": "Mössbauer parameters", "of": {"nucleus": "121Sb"}, "method": {"name": "r²SCAN", "program": "dft", "known_error": "In our tests its isomer shifts missed 16 measured ones by 0.5 mm/s on average, and its quadrupole couplings missed 83 measured ones of various elements, three of them Sb's, by 10% in the median."}, "notes": ["The parameters are for atoms at rest. Velocities are for the γ ray of 37.13 keV. The coupling is eQVzz, for the ground level's tabulated quadrupole moment Q of −543 mb (Stone, IAEA, INDC(NDS)-0833, 2021).", "The isomer shift is against InSb, from the density at the nucleus by a straight line that is fitted to the measured shifts of 16 sites. In our tests that line put InSb itself at +0.47 mm/s, and not at zero. How well it ranks similar crystals hasn't been tested.", "Spin–orbit coupling is left out, which can move the gradients at and beside Hf and Sb. In our tests it moved some heavy elements' by next to nothing, and Bi's in Bi₂Se₃ by over half."], "values": {"sites": {"Sb": {"isomer_shift_mm_per_s": 2.35, "quadrupole_coupling_mm_per_s": -0.64, "Vzz_1e21_V_per_m2": 1.47, "asymmetry": 0, "Vzz_axis": "along c"}}}, "structure": {"cell": {"a": 7.623, "c": 3.861}, "sites": [["Hf", "3f", 0.3972, 0, 0], ["Hf", "3g", 0.7564, 0, 0.5], ["Ti", "1a", 0, 0, 0], ["Sb", "2d", "1/3", "2/3", 0.5]], "relaxed_in": "r²SCAN", "starting_structure": "a calculated one from the Alexandria database"}, "ground_state": {"method": "r²SCAN", "program": "dft", "energy_above_hull_meV_per_atom": 42, "magnetic_order": "none"}, "notes_on_the_results": {"notes": ["By Löwdin's projections, Sb's valence shell holds 1.44 s and 3.76 p electrons, of which the p orbital along the axis of Vzz holds 1.24 electrons, and the two across it 1.26 each on average. These counts move charge from anions to cations, so they compare only between sites with like neighbours, and to about 0.03 electron. In our tests an imbalance of under 0.2 electron followed the gradient poorly. In a few test crystals an s electron was worth about −19 mm/s of shift, and a p electron +1."]}, "run_times": {"this_property": ["r²SCAN single point with electric field gradients (9 atoms, 2,541 k-points): 46 s on 16 vCPUs (Intel Xeon).", "r²SCAN single point with electric field gradients (9 atoms, 1,377 k-points): 2.0 min on 4 vCPUs (Intel Xeon).", "r²SCAN single point (9 atoms, 637 k-points): 84 s on 4 vCPUs (Intel Xeon).", "Together these used 26 vCPU-minutes."]}}